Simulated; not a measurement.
{"formula": "TiS3", "space_group": "P2_1/m", "property": "the electronic and static permittivities, Born charges and optical vibrations at Γ", "method": {"name": "the dielectric response, starting from the crystal as relaxed in r²SCAN+D4", "program": "our DFT code", "run_in": "r²SCAN+D4", "as_run": ["Our DFT code calculated the response to a field by perturbation theory in r²SCAN, and the vibrations at Γ from displacements in r²SCAN+D4, for the relaxed crystal."], "by_quantity": ["birefringence: r²SCAN, of the electrons alone, at long wavelengths; in size", "electronic permittivity: r²SCAN", "refractive index: r²SCAN, of the electrons alone, at long wavelengths"], "in_general": "Perturbation theory gives the electronic permittivity and, except in most magnets, the Born charges. Where it can't take the ground state's functional, another stands in. Harmonic vibrations give the ions' part. Against measurements, r²SCAN's electronic permittivity was typically 5% off (HSE06's 2%), at worst 31% high or 66% low, and the top frequency 3%. Across 120 crystals, r²SCAN's static permittivity was typically 4% off below 20, and 21% above. Our DFT code gives the electrons' response and force constants. A repeat uses VASP. Our own scripts take slopes where runs give only forces or Berry phases, impose symmetry and sum rules, find the modes, and apply Gonze and Lee's formulas.", "caveats": ["In our tests r²SCAN's ε∞ was 7% above measurement in GaAs, but 29% in Cu₂O, whose band edge has d states."]}, "notes": ["Our DFT code calculated the response to a field by perturbation theory in r²SCAN, and the vibrations at Γ from displacements in r²SCAN+D4, for the relaxed crystal."], "caution": "Some of these results are doubtful; see the notes after them.", "values": {"electronic_permittivity": "9.57 (in r²SCAN)", "static_permittivity": 13.3, "refractive_index": "3.093 (in r²SCAN)", "birefringence": "1.066 (in r²SCAN)", "lowest_optical_vibration_at_Γ_in_cm⁻¹": 86, "highest_vibration_at_Γ_without_the_longitudinal_shift_in_cm⁻¹": 573, "highest_vibration_at_Γ_with_the_longitudinal_shift_in_cm⁻¹": 573}, "structure": {"cell": {"a": 5.001, "b": 3.404, "c": 8.863, "beta": 97.36}, "sites": [["Ti", "2e", 0.2159, 0.25, 0.3485], ["S", "2e", 0.0276, 0.25, 0.8204], ["S", "2e", 0.6219, 0.25, 0.8232], ["S", "2e", 0.7383, 0.25, 0.4503]], "relaxed_in": "r²SCAN+D4", "starting_structure": "a measured one from the Crystallography Open Database"}, "notes_on_the_results": {"notes": ["Electronic permittivity ε∞, with the ions held: 12.75 along b, and from 6.28 to 9.67 in the plane of a and c, with a mean of 9.57. Well below the gap and above the vibrations, the mean gives a refractive index of 3.093, and the birefringence is 1.066. Light that passes straight through the layers has indices of 3.109 and 3.571, which differ by 0.462. In r²SCAN, whose gaps are usually too narrow, the least direct gap is only 0.51 eV, so the index and the figures that follow from it may be too large. In our tests r²SCAN's ε∞ was 7% above measurement in GaAs, but 29% in Cu₂O, whose band edge has d states.", "Born charges in e, as means over directions: Ti +3.12 (principal values +1.47, +2.19 and +5.72), S1 −0.71 (principal values −1.51, −0.76 and +0.14), S2 −0.67 (principal values −1.56, −0.68 and +0.23), S3 −1.74 (principal values −2.64, −1.78 and −0.80).", "Static permittivity, with the ions free and the cell held: 22.0 along b, and from 6.61 to 11.5 in the plane of a and c, with a mean of 13.3. For a field straight across the layers it is 6.61. Of the 3.78 that the ions add to the mean, 3.04 comes from the vibration at 275 cm⁻¹ (kinetic energy 66% Ti and 34% S). The lowest vibration that adds 0.1 or more is at 205 cm⁻¹ (99% S), and adds 0.30. The polar vibrations' mean frequency, weighted by what each adds and taken over inverse squares, is 272 cm⁻¹. That leaves out those under 205 cm⁻¹, which together add only 0.03.", "Optical vibrations at Γ, without the longitudinal shift, run from 86 to 573 cm⁻¹, and number 21. The lowest one's kinetic energy is 100% S, and the highest one's 98% S. With the field that a long polar wave brings, the highest frequency in any direction is 573 cm⁻¹."], "on_the_method": {"caveats": ["In r²SCAN, whose gaps are usually too narrow, the least direct gap is only 0.51 eV, so the index and the figures that follow from it may be too large."]}}, "run_times": {"this_calculation": ["Our DFT code, r²SCAN+D4 finite-difference Γ-point phonons with their ground state (8 atoms, 288 k-points): 54 s on 16 vCPUs (AMD EPYC).", "Our DFT code, r²SCAN DFPT permittivity and Born charges with their ground state (8 atoms, 288 k-points, 990-point k-mesh for the density and further k-points of its own for the field's response): 1.7 min on 16 vCPUs (Intel Xeon).", "Together these used 42 vCPU-minutes."]}}